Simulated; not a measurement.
{"formula": "Hf2O(AsO4)2", "space_group": "C2/m", "property": "relaxed structure and formation energy", "method": {"name": "r²SCAN", "program": "dft", "known_error": "On oxides and halides in our tests, it missed measured formation enthalpies by 0.07 eV per atom and volumes by 1% on average. Its competing phases and elements may have used one too. Put on one zero, their energies agreed within 0.13 meV per atom in nine of ten, but about one magnetic run in fifty ended in another state."}, "notes": ["A learned potential took the relaxation's first steps, and DFT finished it. No distortion of lower symmetry was looked for, except any that an order of spins or orbitals brings, so the crystal may be unstable against one.", "The values with spin–orbit coupling rest on a further run, with no atom moved. All the others leave it out.", "The hull is built from a list of measured and predicted phases of these elements, in the same method. Most of those were relaxed by a learned potential and then loosely by DFT, which in a few left the potential's cell as it was.", "In our tests the cohesive energies of 22 transition metals missed by 0.4 eV per atom on average, and a compound carries its elements' errors in proportion.", "A label such as Hf1 counts that element's sites, in the structure's order.", "The formation energy is relative to hcp Hf, black As (not its usual form) and O₂ molecules.", "Our list of phases has no other structure of this formula, so none was compared.", "The gap in r²SCAN is typically 20 to 30% too narrow, by our tests."], "values": {"formation_energy_eV_per_atom": -2.492, "energy_above_hull_meV_per_atom": 0, "cohesive_energy_eV_per_atom": 5.88, "band_gap_eV": 5.06, "gap_is_direct": false, "least_direct_gap_eV": 5.12, "density_g_per_cm3": 5.93, "volume_Å3_per_atom": 14.02, "magnetic_order": "none", "formation_energy_with_spin_orbit_eV_per_atom": -2.489, "band_gap_with_spin_orbit_eV": 5.06, "least_direct_gap_with_spin_orbit_eV": 5.13, "dimensions_of_bonding": 3, "is_polar": false, "nearest_neighbours_Å": {"As–O": 1.65, "Hf–O": 2.0}, "neighbours": {"Hf1": "7 O at 2.05 to 2.32 Å [HfO₇ pentagonal bipyramid]", "Hf2": "6 O at 2.00 to 2.13 Å [HfO₆ octahedron, angles 73 to 113°]", "As1 and As2": "4 O at 1.65 to 1.71 Å [AsO₄ tetrahedron, angles 92 to 115°]", "O1": "3 Hf (1 at 2.00, 1 at 2.08 and 1 at 2.13 Å)", "O2 and O3": "1 As at 1.70 to 1.71 Å and 2 Hf at 2.13 to 2.32 Å", "O4, O5, O6 and O7": "1 As at 1.65 to 1.69 Å and 1 Hf at 2.02 to 2.07 Å (As–O–Hf 137 to 148°)"}, "shortest_distances_of_other_pairs_Å": {"Hf–Hf": 3.21}, "lowest_mixture_of_other_formulas": [{"formula": "HfAs2O7", "space_group": "P2_1/c", "share_of_atoms": 0.769, "formation_energy_eV_per_atom": -2.077, "structure_is_by_analogy": true}, {"formula": "HfO2", "space_group": "P2_1/c", "share_of_atoms": 0.231, "formation_energy_eV_per_atom": -3.802, "structure_is_from": "the Materials Project"}], "energy_above_that_mixture_meV_per_atom": -17}, "structure": {"cell": {"a": 13.953, "b": 6.828, "c": 10.357, "beta": 132.37}, "sites": [["Hf", "4i", 0.0448, 0, 0.3603], ["Hf", "4i", 0.1496, 0, 0.0937], ["As", "4i", 0.2513, 0, 0.8386], ["As", "4i", 0.3736, 0, 0.5437], ["O", "4i", 0.0421, 0, 0.1569], ["O", "4i", 0.1113, 0, 0.6242], ["O", "4i", 0.168, 0, 0.9058], ["O", "4i", 0.2446, 0, 0.5271], ["O", "4i", 0.3222, 0, 0.3429], ["O", "8j", 0.0363, 0.2998, 0.3498], ["O", "8j", 0.1588, 0.3012, 0.0952]], "relaxed_in": "r²SCAN", "before_relaxation": {"source": "a guess, made by putting other elements into another crystal's structure, and relaxing or resizing it with learned potentials", "space_group": "C2/m", "cell": {"a": 14.044, "b": 6.81, "c": 10.392, "beta": 132.3}, "sites": [["Hf", "4i", 0.0452, 0, 0.3606], ["Hf", "4i", 0.1485, 0, 0.0925], ["As", "4i", 0.2488, 0, 0.8377], ["As", "4i", 0.3717, 0, 0.5419], ["O", "4i", 0.0421, 0, 0.1567], ["O", "4i", 0.1103, 0, 0.6237], ["O", "4i", 0.1641, 0, 0.902], ["O", "4i", 0.2436, 0, 0.5256], ["O", "4i", 0.3197, 0, 0.3412], ["O", "8j", 0.0375, 0.3003, 0.3513], ["O", "8j", 0.1615, 0.301, 0.0949]]}}, "notes_on_the_results": {"notes": ["Through its 7 O, Hf1 shares edges with 2 Hf and 1 As, and corners with 1 Hf and 4 As. Through its 6 O, Hf2 shares edges with 2 Hf, and corners with 1 Hf (Hf–O–Hf 146°) and 4 As. Through its 4 O, As1 shares an edge with 1 Hf, and corners with 4 Hf. Through its 4 O, As2 shares corners with 4 Hf.", "The relaxed crystal is itself among the listed phases, one built by analogy with a form of Hf₂P₂O₉.", "No moments survive from a start with parallel spins.", "The band gap is indirect, from a point near k = (0.67, 0, −0.5) to Γ. The least direct gap lies at Γ. Here k is in the reciprocal axes of the conventional cell."]}, "run_times": {"relaxation_and_ground_state": ["The learned potential PET-MAD, first guess at the structure, which DFT may not use (26 atoms): 16 s on 4 vCPUs (AMD EPYC).", "r²SCAN single point, 2 runs (26 atoms): 14 s (36 k-points, spin-polarised) and 14 s (108 k-points) on 16 vCPUs (AMD EPYC).", "r²SCAN single point (26 atoms, 18 k-points): 16 s on 4 vCPUs (AMD EPYC).", "r²SCAN relaxation (26 atoms, 36 k-points, 6 steps): 16 s on 16 vCPUs (AMD EPYC).", "r²SCAN single point with band energies, 2 runs (26 atoms, 36 k-points): 10 s (bands at 16 k-points) and 15 s (bands at 67 k-points) on 16 vCPUs (AMD EPYC).", "r²SCAN+SOC single point with band energies (26 atoms, 18 k-points, bands at 11 k-points): 21 s on 16 vCPUs (AMD EPYC).", "Together these used 26 vCPU-minutes."]}}